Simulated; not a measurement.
{"formula": "Cs2Rb(CO3)2", "space_group": "C2/m", "property": "band gap", "method": {"name": "HSE06, without phonons or spin–orbit coupling", "program": "dft", "known_error": "We have no test on such magnets, and in our tests on 44 magnetic insulators of 3d metals HSE06 missed the measured gap by 0.7 eV on average."}, "notes": ["The least direct gap is taken within one spin.", "Coordinates of k are in the reciprocal axes of the conventional cell.", "The remaining notes are on the crystal's structure and ground state.", "r²SCAN can give a metal moments that are too large, or that the real one lacks, and can choose the wrong order."], "caution": "The crystal's structure or ground state is in some doubt; see the notes after the results.", "values": {"band_gap_eV": 0.16, "gap_type": "indirect", "valence_top_at": "zone-boundary point k = (0, 0, 0.5)", "conduction_bottom_at": "zone-boundary point k = (0.5, 0.5, −0.5)", "least_direct_gap_eV": 0.21, "least_direct_gap_at": "zone-boundary point k = (1, 0, 0)", "sizes_of_the_largest_moments_within_atomic_spheres_μB": {"O": 0.12}}, "structure": {"cell": {"a": 11.024, "b": 6.023, "c": 7.608, "beta": 122.73}, "sites": [["Cs", "4i", 0.2097, 0, 0.684], ["Rb", "2a", 0, 0, 0], ["C", "4i", 0.4406, 0, 0.2498], ["O", "4i", 0.3067, 0, 0.1852], ["O", "8j", 0.0075, 0.3159, 0.28]], "relaxed_in": "r²SCAN", "starting_structure": "a calculated one from the Alexandria database"}, "ground_state": {"method": "r²SCAN", "program": "dft", "energy_above_hull_meV_per_atom": 19, "band_gap_eV": 0.0, "magnetic_order": "ferromagnetic", "kind_of_order_is_decided_in_this_method": false}, "notes_on_the_results": {"notes": ["Both edges belong to the minority spin.", "The remaining notes are on the crystal's structure and ground state.", "The magnetic order is undecided, since a rougher run with opposed spins, which are slight within the atomic spheres, ended near or below parallel spins and wasn't followed up.", "The ground state's Fermi level lies less than 0.1 eV above a gap of about 0.7 eV, with 1 electron between them for every 11 atoms, and less than 0.1 eV below a gap of about 4.7 eV, with 1 hole between them for every 11 atoms. The crystal's carriers and moments are those of holes in its anions' p bands. A functional without exact exchange spreads such holes too far, and so can a hybrid on the same symmetric structure. A real crystal would probably trap them, on single anions or in bonds between two, and not be a magnetic metal."]}, "run_times": {"this_property": ["HSE06 single point with band energies, 2 runs (11 atoms, 75 k-points, spin-polarised): 27 s (bands at 9 k-points) and 57 s (bands at 5 k-points) on 16 vCPUs (Intel Xeon)."]}}